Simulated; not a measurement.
{"formula": "DyNiGe2", "space_group": "Immm", "property": "Bader charges", "method": {"name": "r²SCAN, with Bader's analysis of the density", "program": "our DFT code", "known_error": "In our tests on ten compounds of lanthanides with 4f in the core, our DFT code's charge on the lanthanide was 0.03 to 0.08 e higher than VASP's, and no other element's differed by more."}, "notes": ["Sites are numbered by element in the order of the structure's list, and are given only where an element's atoms differ by 0.05 e or more.", "A Bader charge is not an oxidation state: in a salt it's usually smaller, and in an alloy it also counts how the atoms share the space.", "Our own script averages the atoms' charges, and gives any maximum of the density on a bond between two like atoms of a non-metal or metalloid to those atoms.", "Electrons between the atoms, as in an electride, count as an atom's unless the density has a maximum there.", "The remaining notes are on the crystal's structure and ground state.", "A real form can lie above another if it is made at high pressure or temperature. DFT can also misrank two forms, as r²SCAN puts rutile above anatase, and hcp Co above bcc.", "Dy is calculated as trivalent, with its 4f electrons held in the core, so their moment and levels are left out. Its PAW file is pslibrary's, regenerated with an added f projector that was set by agreement with VASP."], "values": {"mean_charges_e": {"Dy": 1.58, "Ni": -0.55, "Ge": -0.51}, "charges_of_unlike_sites_e": {"Dy1": 1.64, "Dy2": 1.52, "Ge1": -0.42, "Ge2": -0.95, "Ge3": -0.34}, "mean_basin_volumes_Å3": {"Dy": 16.2, "Ni": 14.4, "Ge": 19.4}}, "structure": {"cell": {"a": 4.142, "b": 8.449, "c": 15.874}, "sites": [["Dy", "4g", 0, 0.2415, 0], ["Dy", "4i", 0, 0, 0.2043], ["Ni", "8l", 0, 0.2495, 0.3517], ["Ge", "4i", 0, 0, 0.4208], ["Ge", "4j", 0.5, 0, 0.0768], ["Ge", "8l", 0, 0.3423, 0.1961]], "relaxed_in": "r²SCAN", "starting_structure": "a measured one from the Crystallography Open Database"}, "ground_state": {"method": "r²SCAN", "program": "our DFT code", "energy_above_hull_meV_per_atom": 9, "magnetic_order_without_4f_moments": "none"}, "notes_on_the_results": {"notes": ["The remaining notes are on the crystal's structure and ground state.", "The crystal lies 9 meV per atom above another structure of this formula, one from the Materials Project in space group Cmcm."]}, "run_times": {"this_property": ["Our DFT code, r²SCAN single point with Bader charges (16 atoms, 384 k-points): 28 s on 16 vCPUs (AMD EPYC)."]}}